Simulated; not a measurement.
{"formula": "SrS", "space_group": "Pm-3m", "property": "surface energy and band edges", "of": {"face": "(1 1 0)", "termination": "SrS, with SrS at 2.58 Å beneath it as cut"}, "method": {"name": "r²SCAN on a slab, with HSE06 for the band edges that are marked so", "program": "dft", "known_error": "In our tests on ten faces, ionisation energies were on average 0.4 eV off in HSE06 and 0.8 in r²SCAN, and up to 1.1 and 1.7 too low (MgO), and seven faces' affinities 0.3 and 0.4 eV off on average, and up to 0.9 and 1.2; the surface energy is untested."}, "notes": ["The band edges are the crystal's own, and leave out the face's states in the gap.", "The cut breaks 21.2 Sr–S (3.16 Å) bonds per nm², for the two new faces together.", "The slab is bare and stoichiometric. A learned potential (PET-OMat) chose its cut and starting positions, from which r²SCAN relaxed it, with its middle held. A reconstruction may have been missed.", "The remaining notes are on the crystal's structure and ground state.", "A real form can lie above another if it is made at high pressure or temperature. DFT can also misrank two forms, as r²SCAN puts rutile above anatase, and hcp Co above bcc.", "The gap in r²SCAN is typically 20 to 30% too narrow, by our tests."], "values": {"surface_energy_J_per_m2": 0.63, "ionisation_energy_eV": 4.11, "electron_affinity_eV": 1.9, "ionisation_energy_hse06_eV": 4.42, "electron_affinity_hse06_eV": 1.68, "gap_at_face_eV": 1.84, "filled_surface_states_above_valence_top_eV": 0.37, "tensile_surface_stress_averaged_over_directions_N_per_m": 1.2, "outer_atoms_move_out_from_slab_middle_A": {"Sr": -0.1, "S": -0.02}}, "structure": {"cell": {"a": 3.652}, "sites": [["Sr", "1a", 0, 0, 0], ["S", "1b", 0.5, 0.5, 0.5]], "relaxed_in": "r²SCAN", "starting_structure": "a calculated one from the Materials Project", "slab": {"atoms": 16, "thickness_A": 20.7, "surface_cell": {"a": 3.65, "b": 5.16, "gamma": 90.0}}}, "ground_state": {"method": "r²SCAN", "program": "dft", "energy_above_hull_meV_per_atom": 302, "magnetic_order": "none"}, "notes_on_the_results": {"notes": ["The remaining notes are on the crystal's structure and ground state.", "The crystal lies 302 meV per atom above another structure of this formula, a measured one (COD 7101265) in space group Fm-3m."]}, "run_times": {"this_property": ["The learned potential PET-OMat, first guess at the structure, which DFT may not use (2 atoms): 9 s on 4 vCPUs (Intel Xeon).", "The learned potential PET-OMat, screening and relaxations of candidate slabs, 3 runs (at most 128 atoms): from 16 s (1 face) to 1.9 min (7 faces) on 16 vCPUs (Intel Xeon), summing to 3.3 min.", "r²SCAN relaxation in a fixed cell, 7 runs (cell with vacuum): from 8 s (20 atoms, 12 k-points, 5 steps) to 42 s (40 atoms, 8 k-points, 5 steps) on 16 vCPUs (AMD EPYC), summing to 2.1 min.", "r²SCAN relaxation in a fixed cell (12 atoms, 20 k-points, cell with vacuum, 4 steps): 31 s on 4 vCPUs (AMD EPYC).", "r²SCAN single point, 10 runs: from 4 s (2 atoms, 240 k-points) to 25 s (20 atoms, 16 k-points, cell with vacuum) on 4 vCPUs (AMD EPYC), summing to 2.1 min.", "r²SCAN single point, 5 runs (cell with vacuum): from 9 s (28 atoms, 12 k-points) to 20 s (40 atoms, 12 k-points) on 16 vCPUs (AMD EPYC), summing to 71 s.", "r²SCAN single point with band energies, 4 runs (cell with vacuum): from 8 s (16 atoms, 24 k-points, bands at 33 k-points) to 47 s (40 atoms, 12 k-points, bands at 22 k-points) on 16 vCPUs (AMD EPYC), summing to 2.0 min.", "r²SCAN single point with band energies, 2 runs (2 atoms, bands at 1 k-point): 2 s (128 k-points) and 6 s (256 k-points) on 4 vCPUs (AMD EPYC).", "HSE06 single point, 5 runs: from 6 s (2 atoms, 256 k-points) to 39 s (28 atoms, 6 k-points, cell with vacuum) on 16 vCPUs (AMD EPYC), summing to 1.8 min.", "Together these used 3.0 vCPU-hours.", "These runs were for 4 cuts of its faces together."]}}